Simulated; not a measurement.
{"formula": "Cu2CdGeSe4", "space_group": "I-42m", "property": "point defect", "of": {"defect": "Cu on Cd's site"}, "method": {"name": "r²SCAN supercell at one k-point, searched from several starting structures in PBEsol, corrected for its size, and set against HSE06's band edges", "program": "VASP 6.6.1, with our DFT code for the band edges and the permittivity, and pydefect 0.10.1 for the correction", "known_error": "This sort of defect wasn't checked systematically, but donors' levels deeper than 0.1 eV were 0.4 eV from measured ones on average, and anion vacancies' 0.6 eV; formation energies were 0.5 eV off for Schottky and Frenkel pairs, nearly all in halides, and a like calculation of neutral oxygen vacancies was 0.8 eV off."}, "notes": ["Charges from +1 to −3 were calculated, in a supercell of 48 atoms whose images lie 10.7 Å apart. There, at one mean-value k-point, away from Γ, VASP relaxed 14 defect structures with PBEsol, and then, with r²SCAN, the best at each charge that the defect held. A relaxation stops, often at its first step in the second functional, once it is predicted to gain under 4 meV more in the first or 8 meV in the second, and that gain is counted. One that runs out of steps may have up to 50 meV left. The size correction (after Kumagai and Oba) uses a static permittivity of 13.2 to 13.5 by axis, from our DFT code's perturbation theory with r²SCAN. That functional gives this crystal a direct gap of only 0.16 eV, so the permittivity is a rough one, from a coarse k-mesh that avoids the points of high symmetry.", "Where Cu has a partly filled d or f shell, its levels are less sure, since r²SCAN misplaces such a shell.", "Only the nearest neighbours are listed, so longer bonds may be left out.", "The remaining notes are on the crystal's structure and ground state.", "r²SCAN puts Cu's and Ag's filled d levels too high, so such a compound's gap is typically 0.6 to 1.1 eV too narrow, and can close."], "structure": {"cell": {"a": 5.773, "c": 11.081}, "sites": [["Cu", "4d", 0, 0.5, 0.25], ["Cd", "2a", 0, 0, 0], ["Ge", "2b", 0, 0, 0.5], ["Se", "8i", 0.2307, 0.2307, 0.3648]], "relaxed_in": "r²SCAN", "starting_structure": "a calculated one from the Materials Project"}, "values": {"host_band_gap_eV": 0.85, "stable_charges": [0, -1], "transition_levels": [{"charges": "0/-1", "above_valence_band_eV": 0.05, "below_conduction_band_eV": 0.8, "kind": "shallow acceptor"}], "formation_energy_with_fermi_level_at_valence_band_top_eV": {"0": 0.7, "-1": 0.75}, "formation_energy_with_fermi_level_in_mid_gap_eV": 0.32, "growth_for_these_energies": {"favours_the_defect": "most", "chemical_potentials_from_elements_at_0_K_eV": {"Cu": -0.2, "Cd": -1.05}, "in_equilibrium_with": ["elemental Ge", "solid CdSe from the Materials Project", "solid GeSe₂ from the Materials Project", "solid Cu₅Ge₂Se₇ (structure by analogy)"]}}, "ground_state": {"method": "r²SCAN", "program": "our DFT code", "energy_above_hull_meV_per_atom": 3, "magnetic_order": "none"}, "notes_on_the_results": {"notes": ["Aligned by the mean electrostatic potential, HSE06's valence-band top lies 0.52 eV below r²SCAN's, and its conduction-band bottom 0.16 eV above r²SCAN's, whose gap is 0.16 eV with the supercell's settings. Unless it is said below, a deep level stays put while those edges move, so its depth changes by that edge's shift.", "The level (0/−1) is shallow: no deeper state of its hole was found by a search that began in PBEsol, and a hydrogen-like model with a calculated band mass of 0.65 free-electron masses binds it by roughly 0.05 eV.", "At a charge of −1, it has 4 Se at 2.45 Å, where Cd had 4 Se at 2.66 Å.", "These energies put the crystal 3 meV per atom above its competing phases of other formulas, which is within the functional's error, so it is taken as level with them, which narrows the chemical potentials' range or fixes them.", "With the Fermi level less than 0.10 eV below the conduction-band bottom its energy is below zero, so it would form until it had pushed the Fermi level back.", "The remaining notes are on the crystal's structure and ground state.", "An estimate puts this formula's other structure higher. It rests on a stored DFT result in our DFT code's r²SCAN+rVV10, shifted by a fit to the scale of our DFT code's r²SCAN. Only the shift depends on a structure that a learned potential relaxed."]}, "run_times": {"this_property": ["Our DFT code, r²SCAN single point (8 atoms, 75 k-points): 8 s on 4 vCPUs (AMD EPYC).", "Our DFT code, HSE06 single point with band energies, 2 runs (8 atoms, 75 k-points): 41 s (bands at 1 k-point) and 57 s (bands at 3 k-points) on 16 vCPUs (AMD EPYC).", "Our DFT code, HSE06 single point (8 atoms, 75 k-points): 34 s on 16 vCPUs (AMD EPYC).", "Our DFT code, r²SCAN single point with band energies (8 atoms, 5×5×5 k-mesh, bands at 4 k-points): 15 s on 4 vCPUs (AMD EPYC).", "Our DFT code, r²SCAN DFPT permittivity and Born charges with their ground state (8 atoms, 75 k-points): 18 min on 4 vCPUs (AMD EPYC).", "Our DFT code, r²SCAN DFPT Γ-point phonons with their ground state (8 atoms, 75 k-points): 13 min on 16 vCPUs (AMD EPYC).", "pydefect, finite-size charge corrections, 13 runs: 2 to 3 s each on 4 vCPUs (AMD EPYC), summing to 33 s.", "Its runs, timed or not, include those on the perfect crystal, and any on an element, but not those behind its hull of competing phases."]}}